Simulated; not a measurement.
{"formula": "MgV2O4", "space_group": "Cm", "property": "band gap", "method": {"name": "HSE06, without phonons or spin–orbit coupling", "program": "dft", "known_error": "In our tests on seven magnetic oxides of Ti or V, HSE06's gap was 0.9 to 2.2 eV wider than the measured one."}, "notes": ["Whether the gap is direct is judged in the zone of the magnetic cell, which is twice as large as the crystal's primitive cell and folds its bands.", "Excitations within a partly filled d shell can absorb light far below this gap.", "The remaining notes are on the crystal's structure and ground state.", "r²SCAN+U can choose the wrong magnetic order, or give one to a crystal that really has none.", "With a U, an order of the d orbitals can distort a crystal far more than it really does."], "values": {"band_gap_eV": 2.72, "gap_type": "indirect", "least_direct_gap_eV": 2.92, "sizes_of_the_largest_moments_within_atomic_spheres_μB": {"V": 1.51}}, "measured": ["Measured on MgV2O4 (tetragonally distorted spinel, I-4m2): ordered moment 0.47 μB (for V, neutron diffraction)."], "structure": {"cell": {"a": 10.288, "b": 5.924, "c": 5.953, "beta": 124.63}, "sites": [["Mg", "2a", 0, 0, 0], ["Mg", "2a", 0.3761, 0, 0.1272], ["V", "2a", 0.0006, 0, 0.4926], ["V", "2a", 0.6218, 0, 0.8655], ["V", "4b", 0.2474, 0.2461, 0.4946], ["O", "2a", 0.243, 0, 0.2673], ["O", "2a", 0.2435, 0, 0.7252], ["O", "2a", 0.7518, 0, 0.2578], ["O", "2a", 0.7535, 0, 0.73], ["O", "4b", 0.0106, 0.2313, 0.2664], ["O", "4b", 0.4907, 0.2645, 0.7328]], "relaxed_in": "r²SCAN+U (U = 1 eV on V)", "starting_structure": "a calculated one from the Alexandria database"}, "ground_state": {"method": "r²SCAN+U", "program": "dft", "energy_above_hull_meV_per_atom": 38, "band_gap_eV": 1.3, "magnetic_order": "antiferromagnetic"}, "notes_on_the_results": {"notes": ["The remaining notes are on the crystal's structure and ground state.", "The crystal's structure is within 0.1 Å of space group R3m.", "The crystal's relaxation began in space group R3m with 14 atoms in the primitive cell, and didn't keep that symmetry.", "The crystal lies 38 meV per atom above another structure of this formula, one from the Materials Project in space group I4_1/a."]}, "run_times": {"this_property": ["HSE06 single point with band energies (28 atoms, 24 k-points, bands at 4 k-points, spin-polarised): 2.0 min on 16 vCPUs (AMD EPYC)."]}}